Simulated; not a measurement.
{"material": "amorphous SiO₂/largely crystalline HfO₂ with an oxide layer of 50% Al and 50% La", "family": "dipole layers between amorphous silica and largely crystalline hafnia", "design": {"dopant": "Al", "codopant": "La", "share": 50}, "added_cations_1e14_per_cm2": {"Al": 3.63, "La": 3.63}, "method": "Learned potentials made this structure. NEP89 quenched the two films, and PET-MAD relaxed them, and then, with every mass set to 25 u, melted the middle of the stack at 5000 K, held it at 3200 K for 4.5 ps, cooled it to 1400 K in 9 ps and then to 100 K, and relaxed it. r²SCAN at 500 eV (PAW, Γ point, dipole correction) then relaxed it for up to 12 steps, towards 0.12 eV/Å. Atoms tagged 0 stayed where the potentials put them, and those tagged 2 moved as one body. The undoped stacks' and crystalline oxides' values were calculated beforehand in the DFT code, with the same PAW files. A threshold shift is the vacuum step of a blank, which is the same stack with a layer of HfO₂, less this stack's.", "check_against_measurements": "This method missed its check: for six elements, differences between mean shifts were 0.32 V off, where 0.25 was allowed and predicting no change gives 0.44. That supports a large change's direction, and not its size. The other quantities are unchecked. Measured with Al alone, in other stacks: +40 mV for each 10¹⁴/cm² (Suarez-Segovia et al., IEEE Electron Device Letters), and +0.12 V for 0.56 nm of its oxide (Zheng et al., IEEE Transactions on Electron Devices, 2022).", "limits": "There is no silicon channel, gate metal or fixed charge, and the layer was put at the interface by hand. The potentials have no explicit long-range electrostatics. PET-MAD's energies favour large dipoles more than r²SCAN's do, so it probably exaggerates differences between layers. The slab's free faces can set its gap. The melt's height is fixed by an assumed volume for each oxide, which the added thickness mostly repeats.", "note": "This is one small glass. Its step scatters from glass to glass by 0.6 to 1.2 V, depending on the layer, so only the mean of many is a prediction. A state's shares are as the DFT code divides it among the atoms, and another division would give other shares.", "zero_of_the_shifts": "The blank only adds HfO₂ to HfO₂, which should shift nothing, yet its vacuum step lies 0.26 ± 0.05 V from that of the stack with no layer, for an unknown cause. So the zero of these shifts is unsure by about that much, and those from the blank were mostly more negative than the measured ones.", "threshold_shift_of_all_cells_V": {"mean": -0.405, "standard_error": 0.08, "cells": 128, "mean_from_the_stack_with_no_layer": -0.14}, "r2SCAN": {"vacuum_step_hafnia_less_silica_eV": -0.573, "slab_gap_eV": 4.109, "highest_filled_state_shares": {"Si": 0.04, "O": 0.95, "Hf": 0.0, "Al": 0.01, "La": 0.0}, "lowest_empty_state_shares": {"Si": 0.0, "O": 0.07, "Hf": 0.04, "Al": 0.0, "La": 0.88}, "threshold_shift_V": -0.675, "largest_force_left_eV_per_angstrom": 0.166, "dopants": {"Al": {"effective_coordination_number": 4.49, "oxygen_bond_angstrom": 1.824, "share_of_its_oxygens_on_Si": 0.28, "share_of_its_oxygens_on_Hf": 0.72}, "La": {"effective_coordination_number": 5.5, "oxygen_bond_angstrom": 2.47, "share_of_its_oxygens_on_Si": 0.42, "share_of_its_oxygens_on_Hf": 0.67}}, "Si_O_Si_bridges": 43, "oxygens_on_one_Si": 10, "O_O_bonds": 0}, "structure_from_the_learned_potentials": {"cell_angstrom": [10.5, 10.5, 29.0], "elements": "Si O O O O O O Si O Si O O Si O Si Si O O O O O O O Si O Si Si Si O Si O O Si O Si O O O Si Si O O O O O O Si Si O O O O O O Si Si O O O O O Si Si O O O O Si O Si O Si Hf O O Hf O O Hf Hf Hf O O Hf O O Hf O O O O O O Hf Hf O O Hf O O O O O O O O Hf O O Hf O O Hf Hf O O Hf O O O O O O Hf O Hf O O O Hf O O O Hf Hf Hf Hf O O O O O Hf Hf O Al O La O Al O La O O La O La O O O O O Al Al", "tags": "11101010101011101001100101010110001111101001011000011100110100110100000121111222111222112121221211121112111222122122121122212111121221212121222211111111111111111111", "positions_angstrom": [[8.059, 3.287, 11.571], [2.173, 0.531, 11.549], [0.605, 2.734, 12.418], [4.388, 4.452, 6.126], [2.658, 8.288, 11.763], [7.135, 4.186, 6.059], [3.08, 3.055, 12.131], [8.097, 5.47, 6.435], [6.779, 2.479, 12.153], [2.338, 1.19, 5.871], [6.438, 1.262, 9.871], [5.652, 2.505, 7.504], [5.624, 7.541, 9.679], [6.922, 6.592, 9.941], [0.671, 5.676, 11.471], [0.326, 8.301, 8.496], [8.333, 8.582, 11.868], [5.387, 7.601, 8.104], [7.51, 8.94, 7.037], [6.796, 10.449, 12.352], [3.194, 4.533, 14.4], [2.685, 3.723, 7.839], [7.8, 0.941, 7.628], [0.137, 2.883, 10.89], [9.202, 10.196, 5.482], [6.163, 1.144, 11.468], [0.176, 9.542, 5.813], [2.639, 7.524, 10.303], [9.549, 5.746, 5.734], [3.267, 1.722, 11.289], [10.122, 6.846, 11.785], [5.148, 8.707, 5.842], [6.307, 1.23, 8.276], [0.181, 9.492, 7.428], [1.912, 9.659, 12.328], [6.1, 7.781, 12.897], [9.773, 8.419, 9.699], [4.165, 7.045, 10.15], [7.314, 5.222, 9.162], [5.132, 10.328, 6.098], [9.128, 2.257, 10.916], [1.743, 5.409, 5.899], [5.978, 4.854, 8.34], [1.808, 6.164, 10.44], [0.517, 6.892, 7.706], [3.421, 1.953, 9.666], [4.227, 3.57, 15.18], [0.481, 6.482, 6.132], [0.49, 7.967, 5.346], [2.345, 2.781, 5.413], [3.814, 0.568, 5.553], [6.024, 8.889, 10.474], [1.84, 8.452, 9.233], [10.424, 4.495, 10.689], [2.765, 4.144, 6.268], [6.256, 7.944, 6.774], [7.564, 4.211, 10.359], [0.068, 7.873, 15.961], [8.501, 5.274, 8.01], [4.616, 0.994, 11.765], [6.557, 0.323, 5.436], [7.849, 10.387, 6.367], [6.759, 8.872, 11.946], [0.326, 9.357, 12.078], [1.267, 0.123, 5.241], [0.949, 2.414, 9.564], [5.297, 0.058, 7.724], [2.272, 2.344, 8.584], [1.971, 1.234, 7.454], [5.749, 4.013, 6.95], [7.004, 6.656, 6.155], [9.792, 8.351, 11.337], [9.951, 2.22, 23.324], [8.829, 2.534, 15.219], [10.006, 4.007, 19.961], [1.078, 5.548, 19.517], [3.918, 0.842, 17.363], [3.553, 3.968, 23.75], [2.111, 7.467, 22.228], [4.702, 5.717, 23.316], [8.58, 4.002, 18.556], [9.534, 9.033, 18.353], [6.92, 7.459, 20.1], [9.949, 5.719, 23.332], [5.951, 5.718, 21.731], [5.993, 0.466, 23.698], [3.355, 0.105, 15.542], [10.192, 5.586, 18.03], [8.802, 7.47, 23.759], [5.814, 3.754, 14.825], [8.805, 0.476, 23.758], [9.725, 0.599, 19.855], [8.802, 3.968, 23.754], [4.7, 9.214, 23.322], [8.398, 0.382, 18.314], [0.701, 9.212, 21.747], [5.39, 10.127, 15.265], [0.527, 2.243, 19.649], [6.914, 0.503, 20.035], [0.744, 3.97, 23.696], [2.82, 6.007, 18.489], [4.963, 6.781, 15.097], [2.046, 3.8, 20.019], [3.229, 9.216, 21.934], [7.506, 7.535, 15.723], [7.546, 5.469, 17.729], [3.083, 7.993, 18.248], [8.48, 2.22, 21.935], [0.745, 0.469, 23.697], [7.366, 7.469, 22.225], [9.345, 0.232, 16.491], [3.553, 7.467, 23.749], [9.952, 9.218, 23.334], [3.44, 2.532, 18.152], [8.48, 9.221, 21.947], [3.225, 5.717, 21.933], [0.127, 1.93, 16.196], [0.708, 2.218, 21.741], [7.109, 2.162, 18.032], [1.508, 7.559, 20.013], [0.699, 5.722, 21.745], [3.232, 2.216, 21.94], [5.994, 3.974, 23.697], [0.53, 9.457, 19.696], [3.554, 0.465, 23.753], [5.962, 9.077, 19.534], [0.741, 3.347, 14.827], [7.244, 3.814, 20.066], [5.212, 7.557, 17.988], [7.367, 0.47, 22.23], [3.866, 1.984, 14.889], [8.478, 5.72, 21.944], [5.993, 7.464, 23.693], [5.737, 8.358, 16.188], [7.364, 3.97, 22.225], [9.127, 6.65, 16.582], [4.7, 2.217, 23.329], [6.788, 9.696, 17.723], [5.954, 2.224, 21.746], [1.515, 9.262, 17.95], [0.743, 7.469, 23.706], [5.954, 9.213, 21.74], [2.115, 3.967, 22.224], [2.116, 0.466, 22.226], [9.102, 5.352, 15.128], [6.301, 2.242, 19.799], [8.557, 4.166, 12.847], [5.588, 5.558, 19.226], [9.587, 2.316, 17.983], [0.184, 9.446, 16.71], [1.786, 0.579, 20.07], [6.865, 5.901, 14.02], [4.017, 9.075, 19.568], [3.447, 8.57, 16.261], [2.91, 7.057, 14.327], [4.8, 3.065, 19.46], [6.67, 1.672, 15.579], [1.461, 2.447, 17.766], [1.342, 5.346, 12.907], [1.263, 0.303, 15.879], [4.12, 3.771, 16.805], [2.506, 9.592, 13.837], [9.578, 3.847, 14.277], [1.896, 3.666, 13.327]]}, "structure_after_r2SCAN": {"cell_angstrom": [10.5, 10.5, 29.0], "elements": "Si O O O O O O Si O Si O O Si O Si Si O O O O O O O Si O Si Si Si O Si O O Si O Si O O O Si Si O O O O O O Si Si O O O O O O Si Si O O O O O Si Si O O O O Si O Si O Si Hf O O Hf O O Hf Hf Hf O O Hf O O Hf O O O O O O Hf Hf O O Hf O O O O O O O O Hf O O Hf O O Hf Hf O O Hf O O O O O O Hf O Hf O O O Hf O O O Hf Hf Hf Hf O O O O O Hf Hf O Al O La O Al O La O O La O La O O O O O Al Al", "tags": "11101010101011101001100101010110001111101001011000011100110100110100000121111222111222112121221211121112111222122122121122212111121221212121222211111111111111111111", "positions_angstrom": [[8.017, 3.276, 11.53], [2.214, 0.399, 11.46], [0.565, 2.564, 12.234], [4.388, 4.452, 6.126], [2.536, 8.154, 11.767], [7.135, 4.186, 6.059], [2.995, 2.983, 12.192], [8.097, 5.47, 6.435], [6.762, 2.408, 12.153], [2.338, 1.19, 5.871], [6.434, 1.233, 9.862], [5.652, 2.505, 7.504], [5.602, 7.544, 9.682], [6.929, 6.623, 9.918], [0.579, 5.605, 11.376], [0.326, 8.301, 8.496], [8.302, 8.647, 11.802], [5.387, 7.601, 8.104], [7.51, 8.94, 7.037], [6.714, 10.43, 12.4], [2.847, 4.382, 14.448], [2.685, 3.723, 7.839], [7.8, 0.941, 7.628], [0.046, 2.824, 10.762], [9.202, 10.196, 5.482], [6.126, 1.097, 11.42], [0.176, 9.542, 5.813], [2.602, 7.424, 10.304], [9.549, 5.746, 5.734], [3.204, 1.686, 11.311], [10.075, 6.83, 11.64], [5.148, 8.707, 5.842], [6.307, 1.23, 8.276], [0.181, 9.492, 7.428], [1.853, 9.574, 12.283], [6.113, 7.732, 12.879], [9.712, 8.448, 9.631], [4.151, 7.019, 10.146], [7.306, 5.236, 9.161], [5.132, 10.328, 6.098], [9.018, 2.234, 10.796], [1.743, 5.409, 5.899], [5.978, 4.854, 8.34], [1.797, 6.04, 10.402], [0.517, 6.892, 7.706], [3.39, 1.971, 9.696], [3.951, 3.459, 15.172], [0.481, 6.482, 6.132], [0.49, 7.967, 5.346], [2.345, 2.781, 5.413], [3.814, 0.568, 5.553], [5.972, 8.904, 10.482], [1.817, 8.394, 9.257], [10.307, 4.442, 10.586], [2.765, 4.144, 6.268], [6.256, 7.944, 6.774], [7.449, 4.203, 10.36], [-0.119, 7.605, 15.751], [8.501, 5.274, 8.01], [4.6, 1.019, 11.796], [6.557, 0.323, 5.436], [7.849, 10.387, 6.367], [6.727, 8.833, 11.946], [0.264, 9.352, 12.006], [1.267, 0.123, 5.241], [0.884, 2.392, 9.449], [5.297, 0.058, 7.724], [2.272, 2.344, 8.584], [1.971, 1.234, 7.454], [5.749, 4.013, 6.95], [7.004, 6.656, 6.155], [9.742, 8.351, 11.261], [9.492, 1.917, 23.174], [8.485, 2.328, 15.035], [9.614, 3.682, 19.808], [0.687, 5.247, 19.387], [3.455, 0.759, 17.381], [3.094, 3.666, 23.601], [1.651, 7.164, 22.079], [4.242, 5.414, 23.167], [8.171, 3.758, 18.418], [9.17, 8.378, 18.061], [6.524, 7.202, 19.972], [9.49, 5.416, 23.182], [5.492, 5.415, 21.582], [5.534, 0.164, 23.548], [3.067, -0.007, 15.582], [9.827, 5.336, 17.936], [8.342, 7.167, 23.609], [5.498, 3.665, 14.687], [8.345, 0.173, 23.609], [9.229, 0.235, 19.512], [8.343, 3.665, 23.604], [4.24, 8.912, 23.172], [7.848, 0.282, 18.046], [0.241, 8.91, 21.597], [5.074, 10.001, 15.19], [0.082, 1.903, 19.466], [6.471, 0.241, 19.9], [0.285, 3.668, 23.547], [2.42, 5.74, 18.357], [4.602, 6.703, 14.933], [1.656, 3.459, 19.825], [2.769, 8.913, 21.785], [7.166, 7.402, 15.74], [7.179, 5.297, 17.685], [2.679, 7.761, 18.182], [8.021, 1.918, 21.785], [0.285, 0.166, 23.547], [6.907, 7.166, 22.075], [9.045, -0.072, 16.395], [3.093, 7.164, 23.6], [9.492, 8.916, 23.184], [3.01, 2.495, 18.098], [8.02, 8.918, 21.798], [2.766, 5.415, 21.784], [-0.229, 1.68, 16.045], [0.248, 1.915, 21.592], [6.727, 1.976, 18.004], [1.099, 7.27, 19.872], [0.24, 5.419, 21.595], [2.772, 1.913, 21.79], [5.534, 3.671, 23.547], [0.005, 9.089, 19.525], [3.094, 0.162, 23.603], [5.552, 8.82, 19.425], [0.412, 3.172, 14.72], [6.85, 3.565, 19.95], [4.79, 7.33, 17.882], [6.908, 0.168, 22.081], [3.663, 1.858, 14.86], [8.019, 5.418, 21.794], [5.533, 7.161, 23.543], [5.364, 8.203, 16.122], [6.905, 3.668, 22.075], [8.82, 6.663, 16.709], [4.24, 1.915, 23.18], [6.381, 9.437, 17.616], [5.494, 1.921, 21.597], [1.11, 9.047, 17.85], [0.284, 7.167, 23.557], [5.495, 8.911, 21.59], [1.656, 3.664, 22.074], [1.657, 0.164, 22.076], [8.747, 5.237, 15.208], [5.878, 2.0, 19.691], [8.487, 4.135, 12.808], [5.22, 5.305, 19.072], [9.174, 2.098, 17.755], [-0.094, 9.196, 16.508], [1.246, 0.232, 19.952], [6.63, 5.803, 14.062], [3.607, 8.858, 19.464], [3.112, 8.468, 16.246], [2.436, 6.892, 14.394], [4.4, 2.875, 19.402], [6.33, 1.448, 14.631], [1.051, 2.187, 17.613], [1.147, 5.222, 12.833], [0.945, 0.082, 15.722], [3.842, 3.692, 16.78], [2.36, 9.51, 13.801], [9.264, 3.795, 14.367], [1.665, 3.536, 13.288]]}, "run_times": ["melt and quench of 2 cells with the learned potential PET-MAD, 64 runs (164 atoms): 2,289 to 4,539 s each on 4 vCPUs (AMD EPYC, Intel Xeon).", "r²SCAN relaxation, 128 runs (164 atoms): 127 to 995 s each on 16 vCPUs (AMD EPYC, Intel Xeon).", "HSE06 single point, 4 runs (164 atoms): 463 to 758 s each on 16 vCPUs (AMD EPYC)."]}